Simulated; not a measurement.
{"material": "RuAl(110) on Mo-ended Mo₃Si(110) (A15 structure)", "family": "metal films on silicides and a germanide", "design": {"metal": "RuAl(110)", "substrate": "Mo3Si(110):Mo"}, "interface": "RuAl(110) on Mo-ended Mo₃Si(110) (A15 structure)", "metal_structure": "caesium chloride", "model": "A clean film on a clean face, at 0 K. It is strained to a common cell with at least six of its atoms to a layer, and never to a smaller one or a multiple of that, even where the two lattices match, so it usually meets the face at many different sites. The work of adhesion is the work to part them, or twice the metal's surface energy if that is less. The contact angle follows from it by the Young–Dupré equation.", "method": "r²SCAN+rVV10 with PAW at 450 eV, in the DFT code. The learned potential PET-MAD searched for the face's reconstruction and the film's placing, and DFT relaxed the lowest that it found, with the ceramic's lower half held and the film's outer layers rigid. There is no dipole correction. Each material's crystal and surface energy, and an insulator's band edges, were calculated once beforehand, and aren't among this design's timed runs.", "check_against_measurements": {"summary": "No measurement of wetting was found for these crystals, so the values are unchecked. On insulating oxides and halides, the same method's changes were 0.73 J/m² off, against 0.84 for predicting none.", "properties": {}}, "warnings": ["This face's ending names its highest atoms, or an ionic crystal's highest cation, which needn't make up its whole outer plane.", "The film is perfectly ordered, and none of its elements is let gather at a face. Its contact angle is only formal."], "work_of_adhesion_J_per_m2": 4.39, "work_to_part_J_per_m2": 4.39, "work_to_part_before_sides_relax_J_per_m2": 5.32, "work_to_part_by_PET_MAD_J_per_m2": 3.96, "given_back_as_sides_relax_J_per_m2": {"film": 0.78, "ceramic": 0.16}, "contact_angle_degrees": 51, "metal_surface_energy_J_per_m2": 2.7, "ceramic_surface_energy_mean_of_both_faces_J_per_m2": 3.19, "first_layer_above_highest_ceramic_atom_angstrom": 1.85, "first_layer_to_nearest_ceramic_atom": {"Al–Mo": {"least_angstrom": 2.43, "mean_angstrom": 2.7, "film_atoms": 8, "film_atoms_near_the_least": 4, "near_means_within_angstrom": 0.35}, "Al–Si": {"least_angstrom": 4.55, "mean_angstrom": 4.79, "film_atoms": 8, "film_atoms_near_the_least": 5, "near_means_within_angstrom": 0.35}, "Ru–Mo": {"least_angstrom": 2.29, "mean_angstrom": 2.57, "film_atoms": 8, "film_atoms_near_the_least": 5, "near_means_within_angstrom": 0.35}, "Ru–Si": {"least_angstrom": 4.4, "mean_angstrom": 4.73, "film_atoms": 8, "film_atoms_near_the_least": 4, "near_means_within_angstrom": 0.35}}, "in_the_top_angstrom_of_a_cell_of_the_bare_face": "4 Mo", "area_angstrom2": 100.8, "film_principal_strains": [0.0026, 0.0026], "angle_as_laid_between_film_shortest_in_plane_bond_and_face_shortest_repeat_degrees": 19.5, "k_mesh": [3, 2, 1], "crystals": ["Mo₃Si is indexed in Pm-3n, with a = 4.874 Å, as DFT relaxed it. It started from the Crystallography Open Database's entry 1539541, which PET-MAD relaxed first.", "RuAl is indexed in Pm-3m, with a = 2.977 Å, as DFT relaxed it. It started from the Crystallography Open Database's entry 1527371, which PET-MAD relaxed first."], "structure_relaxed_by_PET_MAD": {"cell_angstrom": [[6.893, -4.874, 0.0], [6.893, 9.748, 0.0], [0.0, 0.0, 28.509]], "elements": ["Mo", "Mo", "Mo", "Mo", "Mo", "Mo", "Mo", "Mo", "Mo", "Mo", "Mo", "Mo", "Mo", "Mo", "Mo", "Mo", "Mo", "Mo", "Si", "Si", "Si", "Si", "Si", "Si", "Mo", "Mo", "Mo", "Mo", "Mo", "Mo", "Mo", "Mo", "Mo", "Mo", "Mo", "Mo", "Mo", "Mo", "Mo", "Mo", "Mo", "Mo", "Si", "Si", "Si", "Si", "Si", "Si", "Mo", "Mo", "Mo", "Mo", "Mo", "Mo", "Mo", "Mo", "Mo", "Mo", "Mo", "Mo", "Mo", "Mo", "Mo", "Mo", "Mo", "Mo", "Si", "Si", "Si", "Si", "Si", "Si", "Al", "Al", "Al", "Al", "Al", "Al", "Al", "Al", "Ru", "Ru", "Ru", "Ru", "Ru", "Ru", "Ru", "Ru", "Al", "Al", "Al", "Al", "Al", "Al", "Al", "Al", "Ru", "Ru", "Ru", "Ru", "Ru", "Ru", "Ru", "Ru", "Al", "Al", "Al", "Al", "Al", "Al", "Al", "Al", "Ru", "Ru", "Ru", "Ru", "Ru", "Ru", "Ru", "Ru", "Al", "Al", "Al", "Al", "Al", "Al", "Al", "Al", "Ru", "Ru", "Ru", "Ru", "Ru", "Ru", "Ru", "Ru"], "positions_angstrom": [[4.191, 2.345, 14.744], [11.05, 2.551, 14.654], [4.077, -2.477, 14.607], [6.282, 4.982, 14.747], [12.989, 4.85, 14.634], [6.187, -0.053, 14.64], [8.653, -1.241, 13.968], [8.62, 3.661, 13.816], [8.601, 8.544, 13.935], [1.688, 1.22, 13.948], [8.669, 1.207, 13.999], [8.608, 6.09, 13.769], [6.041, 2.436, 13.117], [6.015, 7.33, 13.052], [6.018, -2.438, 13.113], [4.349, 4.863, 13.142], [11.212, 4.887, 13.025], [4.297, -0.008, 13.11], [6.884, 4.871, 12.155], [13.801, 4.884, 12.156], [6.916, 0.0, 12.195], [3.441, 2.436, 12.205], [10.338, 2.414, 12.149], [3.434, -2.414, 12.137], [7.754, -2.431, 11.342], [7.76, 2.426, 11.341], [7.75, 7.315, 11.314], [9.477, -0.012, 11.364], [9.482, 4.866, 11.284], [2.576, 0.018, 11.342], [5.169, 3.652, 10.486], [12.064, 3.656, 10.461], [5.173, -1.215, 10.482], [5.172, 1.218, 10.49], [5.168, 6.089, 10.474], [5.174, -3.653, 10.466], [2.585, 2.437, 9.588], [9.478, 2.437, 9.588], [9.478, 7.311, 9.588], [7.755, 0.0, 9.588], [7.755, 4.874, 9.588], [0.862, 0.0, 9.588], [10.339, 0.0, 8.712], [10.339, 4.874, 8.712], [3.446, 0.0, 8.712], [6.894, -2.437, 8.712], [6.894, 2.437, 8.712], [6.894, 7.311, 8.712], [4.4, 2.437, 7.866], [11.294, 2.437, 7.866], [4.4, -2.437, 7.866], [5.939, 4.874, 7.866], [12.832, 4.874, 7.866], [5.939, 0.0, 7.866], [8.616, -1.219, 7.016], [8.616, 3.656, 7.016], [1.723, -1.219, 7.016], [1.724, 1.218, 7.016], [8.616, 1.218, 7.016], [8.616, 6.092, 7.016], [6.116, 2.436, 6.063], [6.116, 7.31, 6.063], [6.116, -2.438, 6.063], [4.223, 4.874, 6.063], [11.116, 4.874, 6.063], [4.223, -0.0, 6.063], [6.809, 4.874, 5.5], [13.702, 4.874, 5.5], [6.809, -0.001, 5.5], [3.53, 2.437, 5.5], [10.423, 2.437, 5.5], [3.53, -2.437, 5.5], [14.431, 4.883, 16.73], [17.652, 2.42, 17.035], [15.891, 7.32, 16.612], [19.304, 4.85, 17.019], [17.499, 9.762, 16.231], [20.906, 7.3, 16.1], [19.499, 12.202, 16.756], [22.773, 9.777, 16.485], [15.149, 2.433, 16.352], [11.576, 4.812, 16.618], [16.971, 4.848, 16.192], [13.339, 7.258, 16.25], [18.519, 7.393, 16.969], [14.948, 9.786, 16.489], [20.129, 9.678, 17.023], [16.546, 12.158, 16.554], [15.915, 3.649, 18.754], [12.504, 6.069, 18.754], [17.589, 6.032, 18.856], [14.21, 8.506, 18.745], [19.325, 8.52, 19.031], [15.9, 10.942, 18.788], [21.122, 11.061, 18.86], [17.618, 13.366, 18.792], [13.35, 3.679, 18.759], [16.743, 1.164, 18.824], [15.079, 6.105, 18.741], [18.514, 3.625, 18.893], [16.757, 8.548, 18.708], [20.273, 6.112, 18.817], [18.446, 10.959, 18.722], [21.905, 8.536, 18.673], [14.188, 4.866, 20.904], [17.634, 2.429, 20.904], [15.911, 7.303, 20.904], [19.357, 4.866, 20.904], [17.634, 9.74, 20.904], [21.08, 7.303, 20.904], [19.357, 12.177, 20.904], [22.804, 9.74, 20.904], [15.049, 2.429, 20.904], [11.603, 4.866, 20.904], [16.772, 4.866, 20.904], [13.326, 7.303, 20.904], [18.496, 7.303, 20.904], [15.049, 9.74, 20.904], [20.219, 9.74, 20.904], [16.772, 12.177, 20.904], [15.911, 3.647, 23.009], [12.464, 6.084, 23.009], [17.634, 6.084, 23.009], [14.188, 8.522, 23.009], [19.357, 8.522, 23.009], [15.911, 10.959, 23.009], [21.08, 10.959, 23.009], [17.634, 13.396, 23.009], [13.326, 3.647, 23.009], [16.772, 1.21, 23.009], [15.049, 6.084, 23.009], [18.496, 3.647, 23.009], [16.772, 8.522, 23.009], [20.219, 6.084, 23.009], [18.496, 10.958, 23.009], [21.942, 8.522, 23.009]]}, "structure_relaxed_by_DFT": {"cell_angstrom": [[6.893, -4.874, 0.0], [6.893, 9.748, 0.0], [0.0, 0.0, 28.509]], "elements": ["Mo", "Mo", "Mo", "Mo", "Mo", "Mo", "Mo", "Mo", "Mo", "Mo", "Mo", "Mo", "Mo", "Mo", "Mo", "Mo", "Mo", "Mo", "Si", "Si", "Si", "Si", "Si", "Si", "Mo", "Mo", "Mo", "Mo", "Mo", "Mo", "Mo", "Mo", "Mo", "Mo", "Mo", "Mo", "Mo", "Mo", "Mo", "Mo", "Mo", "Mo", "Si", "Si", "Si", "Si", "Si", "Si", "Mo", "Mo", "Mo", "Mo", "Mo", "Mo", "Mo", "Mo", "Mo", "Mo", "Mo", "Mo", "Mo", "Mo", "Mo", "Mo", "Mo", "Mo", "Si", "Si", "Si", "Si", "Si", "Si", "Al", "Al", "Al", "Al", "Al", "Al", "Al", "Al", "Ru", "Ru", "Ru", "Ru", "Ru", "Ru", "Ru", "Ru", "Al", "Al", "Al", "Al", "Al", "Al", "Al", "Al", "Ru", "Ru", "Ru", "Ru", "Ru", "Ru", "Ru", "Ru", "Al", "Al", "Al", "Al", "Al", "Al", "Al", "Al", "Ru", "Ru", "Ru", "Ru", "Ru", "Ru", "Ru", "Ru", "Al", "Al", "Al", "Al", "Al", "Al", "Al", "Al", "Ru", "Ru", "Ru", "Ru", "Ru", "Ru", "Ru", "Ru"], "positions_angstrom": [[4.206, 2.369, 14.698], [11.077, 2.546, 14.62], [4.114, -2.457, 14.574], [6.267, 5.003, 14.705], [12.971, 4.863, 14.594], [6.167, -0.032, 14.616], [8.637, -1.215, 13.908], [8.627, 3.66, 13.796], [8.609, 8.558, 13.9], [1.7, 1.233, 13.907], [8.666, 1.209, 13.949], [8.613, 6.1, 13.744], [6.038, 2.454, 13.088], [6.026, 7.342, 13.036], [6.028, -2.425, 13.1], [4.34, 4.878, 13.116], [11.201, 4.883, 13.019], [4.284, 0.006, 13.092], [6.882, 4.874, 12.133], [13.798, 4.889, 12.132], [6.918, 0.018, 12.175], [3.437, 2.45, 12.176], [10.333, 2.417, 12.125], [3.434, -2.414, 12.111], [7.74, -2.423, 11.315], [7.752, 2.434, 11.311], [7.741, 7.325, 11.3], [9.486, -0.007, 11.332], [9.488, 4.878, 11.263], [2.589, 0.02, 11.317], [5.163, 3.655, 10.458], [12.061, 3.662, 10.442], [5.174, -1.209, 10.469], [5.17, 1.221, 10.47], [5.169, 6.094, 10.453], [5.173, -3.647, 10.448], [2.585, 2.437, 9.588], [9.478, 2.437, 9.588], [9.478, 7.311, 9.588], [7.755, 0.0, 9.588], [7.755, 4.874, 9.588], [0.862, 0.0, 9.588], [10.339, 0.0, 8.712], [10.339, 4.874, 8.712], [3.446, 0.0, 8.712], [6.894, -2.437, 8.712], [6.894, 2.437, 8.712], [6.894, 7.311, 8.712], [4.4, 2.437, 7.866], [11.294, 2.437, 7.866], [4.4, -2.437, 7.866], [5.939, 4.874, 7.866], [12.832, 4.874, 7.866], [5.939, 0.0, 7.866], [8.616, -1.219, 7.016], [8.616, 3.656, 7.016], [1.723, -1.219, 7.016], [1.724, 1.218, 7.016], [8.616, 1.218, 7.016], [8.616, 6.092, 7.016], [6.116, 2.436, 6.063], [6.116, 7.31, 6.063], [6.116, -2.438, 6.063], [4.223, 4.874, 6.063], [11.116, 4.874, 6.063], [4.223, 0.0, 6.063], [6.809, 4.874, 5.5], [13.702, 4.874, 5.5], [6.809, -0.001, 5.5], [3.53, 2.437, 5.5], [10.423, 2.437, 5.5], [3.53, -2.437, 5.5], [14.435, 4.876, 16.687], [17.649, 2.384, 16.993], [15.88, 7.298, 16.543], [19.308, 4.82, 16.986], [17.526, 9.771, 16.209], [20.905, 7.282, 16.041], [19.507, 12.134, 16.726], [22.788, 9.774, 16.443], [15.154, 2.427, 16.304], [11.575, 4.753, 16.594], [16.976, 4.817, 16.152], [13.319, 7.246, 16.298], [18.507, 7.357, 16.942], [14.945, 9.76, 16.426], [20.17, 9.629, 16.975], [16.551, 12.16, 16.516], [15.914, 3.63, 18.714], [12.504, 6.053, 18.709], [17.586, 6.001, 18.821], [14.207, 8.495, 18.704], [19.332, 8.518, 18.98], [15.904, 10.919, 18.742], [21.118, 11.046, 18.813], [17.637, 13.337, 18.773], [13.349, 3.662, 18.702], [16.742, 1.129, 18.766], [15.075, 6.097, 18.695], [18.51, 3.604, 18.836], [16.758, 8.527, 18.624], [20.269, 6.111, 18.754], [18.451, 10.936, 18.676], [21.939, 8.509, 18.618], [14.187, 4.854, 20.841], [17.634, 2.418, 20.841], [15.91, 7.292, 20.841], [19.357, 4.854, 20.841], [17.634, 9.729, 20.841], [21.08, 7.292, 20.841], [19.357, 12.166, 20.841], [22.803, 9.729, 20.841], [15.049, 2.418, 20.841], [11.602, 4.854, 20.841], [16.772, 4.854, 20.841], [13.325, 7.292, 20.841], [18.495, 7.292, 20.841], [15.049, 9.729, 20.841], [20.218, 9.729, 20.841], [16.772, 12.166, 20.841], [15.91, 3.636, 22.946], [12.464, 6.073, 22.946], [17.634, 6.073, 22.946], [14.187, 8.51, 22.946], [19.357, 8.51, 22.946], [15.91, 10.947, 22.946], [21.08, 10.947, 22.946], [17.634, 13.384, 22.946], [13.325, 3.636, 22.946], [16.772, 1.199, 22.946], [15.049, 6.073, 22.946], [18.495, 3.636, 22.946], [16.772, 8.51, 22.946], [20.218, 6.073, 22.946], [18.495, 10.947, 22.946], [21.942, 8.51, 22.946]]}, "run_times": ["search of a film's placings with PET-MAD (136 atoms): 88 s on 16 vCPUs (Intel Xeon).", "r²SCAN+rVV10 relaxation of a slab, 5 runs (64 to 136 atoms): 52 to 329 s each on 16 vCPUs (AMD EPYC)."]}